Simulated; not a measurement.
{"material": "amorphous SiO₂/largely crystalline HfO₂ with an oxide layer of 75% Zr and 25% Nb", "family": "dipole layers between amorphous silica and largely crystalline hafnia", "design": {"dopant": "Nb", "codopant": "Zr", "share": 75}, "added_cations_1e14_per_cm2": {"Nb": 1.81, "Zr": 5.44}, "method": "Learned potentials made this structure. NEP89 quenched the two films, and PET-MAD relaxed them, and then, with every mass set to 25 u, melted the middle of the stack at 5000 K, held it at 3200 K for 4.5 ps, cooled it to 1400 K in 9 ps and then to 100 K, and relaxed it. r²SCAN at 500 eV (PAW, Γ point, dipole correction) then relaxed it for up to 12 steps, towards 0.12 eV/Å. Atoms tagged 0 stayed where the potentials put them, and those tagged 2 moved as one body. The undoped stacks' and crystalline oxides' values were calculated beforehand in the DFT code, with the same PAW files. A threshold shift is the vacuum step of a blank, which is the same stack with a layer of HfO₂, less this stack's.", "check_against_measurements": "This method missed its check: for six elements, differences between mean shifts were 0.32 V off, where 0.25 was allowed and predicting no change gives 0.44. That supports a large change's direction, and not its size. The other quantities are unchecked. No measured shift was compared for Nb. No measured shift was compared for Zr.", "limits": "There is no silicon channel, gate metal or fixed charge, and the layer was put at the interface by hand. The potentials have no explicit long-range electrostatics. PET-MAD's energies favour large dipoles more than r²SCAN's do, so it probably exaggerates differences between layers. The slab's free faces can set its gap. The melt's height is fixed by an assumed volume for each oxide, which the added thickness mostly repeats.", "note": "This is one small glass. Its step scatters from glass to glass by 0.6 to 1.2 V, depending on the layer, so only the mean of many is a prediction. A state's shares are as the DFT code divides it among the atoms, and another division would give other shares.", "zero_of_the_shifts": "The blank only adds HfO₂ to HfO₂, which should shift nothing, yet its vacuum step lies 0.26 ± 0.05 V from that of the stack with no layer, for an unknown cause. So the zero of these shifts is unsure by about that much, and those from the blank were mostly more negative than the measured ones. This layer's mean shift is negative from the blank and positive from the stack with no layer, so the calculation doesn't show which way it moves a threshold.", "threshold_shift_of_all_cells_V": {"mean": -0.087, "standard_error": 0.065, "cells": 128, "mean_from_the_stack_with_no_layer": 0.178}, "r2SCAN": {"vacuum_step_hafnia_less_silica_eV": -0.849, "slab_gap_eV": 3.472, "highest_filled_state_shares": {"O": 0.95, "Si": 0.0, "Hf": 0.05, "Nb": 0.0, "Zr": 0.01}, "lowest_empty_state_shares": {"O": 0.34, "Si": 0.0, "Hf": 0.08, "Nb": 0.56, "Zr": 0.01}, "threshold_shift_V": -0.973, "largest_force_left_eV_per_angstrom": 0.048, "dopants": {"Nb": {"effective_coordination_number": 5.23, "oxygen_bond_angstrom": 1.979, "share_of_its_oxygens_on_Si": 0.17, "share_of_its_oxygens_on_Hf": 0.83}, "Zr": {"effective_coordination_number": 5.17, "oxygen_bond_angstrom": 2.078, "share_of_its_oxygens_on_Si": 0.5, "share_of_its_oxygens_on_Hf": 0.53}}, "Si_O_Si_bridges": 40, "oxygens_on_one_Si": 16, "O_O_bonds": 0}, "structure_from_the_learned_potentials": {"cell_angstrom": [10.5, 10.5, 29.0], "elements": "O O Si O O O O O O Si Si Si Si O O Si O Si O O O Si Si O O Si O O Si O O O O Si O Si Si O O Si O O O O O O O O Si O O O Si O O O O Si Si Si Si O Si Si O O O O O Si O O Hf O O Hf O Hf Hf O O O Hf Hf O O Hf O Hf O Hf O O O Hf O Hf O O O O O Hf O O O O O O O O O O O O O O O O Hf O O Hf Hf O O O Hf O O Hf Hf O O O Hf O O Hf Hf O Hf Hf Hf O O O O O O O O Nb O O Zr O Zr O O Zr O O Nb Zr Zr O O Zr", "tags": "1100100101001000111011101110101010011110011010010110010101100001001110102121212121212111222222121111122122221112111121111112112222112222122121221111111111111111111111111", "positions_angstrom": [[8.521, 4.072, 14.429], [4.303, 8.736, 9.791], [0.344, 5.976, 6.133], [9.718, 9.804, 5.321], [3.783, 2.102, 9.604], [4.152, 6.838, 7.82], [7.251, 0.693, 5.206], [8.512, 4.5, 11.656], [0.529, 8.757, 7.44], [8.624, 0.297, 10.23], [0.458, 9.596, 8.812], [3.5, 6.407, 6.393], [6.778, 7.447, 12.88], [6.832, 5.11, 6.683], [0.654, 3.058, 7.864], [5.507, 4.121, 6.551], [7.128, 10.485, 9.63], [0.02, 6.822, 12.464], [8.03, 5.564, 9.168], [6.113, 8.684, 7.825], [1.269, 2.227, 10.366], [4.647, 3.5, 9.606], [8.355, 5.871, 10.754], [4.323, 5.068, 5.936], [0.319, 8.356, 12.906], [2.967, 9.145, 10.619], [1.818, 3.196, 17.86], [5.189, 3.599, 8.059], [0.259, 2.038, 9.123], [5.562, 2.706, 5.679], [7.187, 6.807, 11.433], [8.28, 10.356, 7.409], [5.911, 3.281, 10.644], [6.818, 10.139, 8.092], [4.544, 0.043, 5.289], [0.848, 2.453, 14.027], [2.756, 1.766, 10.796], [3.783, 6.352, 13.582], [9.618, 9.58, 9.743], [5.759, 1.071, 5.843], [3.595, 9.379, 7.44], [2.995, 0.182, 11.26], [6.669, 6.269, 13.994], [9.48, 6.137, 7.062], [10.133, 2.732, 12.946], [8.721, 3.647, 7.413], [3.735, 7.748, 5.431], [1.667, 9.027, 9.713], [0.486, 8.895, 5.806], [9.259, 1.77, 9.737], [9.743, 6.67, 11.02], [1.92, 6.02, 6.61], [4.563, 8.34, 8.244], [7.687, 8.701, 13.456], [1.916, 9.595, 5.361], [3.694, 4.606, 10.394], [0.292, 7.362, 5.236], [3.825, 7.939, 13.167], [5.842, 2.898, 12.223], [8.717, 0.44, 5.937], [3.476, 9.358, 5.811], [0.119, 4.393, 5.654], [10.071, 3.192, 6.648], [8.715, 3.528, 12.936], [9.642, 1.796, 5.936], [0.574, 0.648, 8.436], [1.284, 5.792, 12.328], [3.059, 2.595, 12.152], [5.044, 4.137, 12.996], [8.234, 5.179, 7.55], [8.371, 0.292, 11.799], [5.866, 0.78, 7.439], [6.734, 5.838, 22.268], [2.981, 5.688, 20.197], [4.985, 6.951, 21.977], [1.531, 4.327, 16.215], [6.732, 4.465, 23.74], [5.19, 3.943, 19.712], [1.486, 3.174, 23.368], [1.804, 0.198, 17.931], [3.236, 4.465, 23.739], [6.742, 10.377, 19.995], [8.485, 8.424, 23.364], [3.118, 1.725, 18.493], [1.487, 9.68, 21.781], [8.843, 0.207, 14.689], [6.701, 6.467, 18.354], [5.328, 3.334, 15.377], [3.234, 5.838, 22.265], [3.234, 9.715, 23.74], [10.235, 0.591, 22.264], [10.235, 4.468, 23.74], [3.235, 2.024, 23.794], [6.735, 7.274, 23.793], [1.45, 9.661, 19.668], [1.486, 4.429, 21.784], [10.042, 6.657, 18.061], [0.325, 2.508, 15.589], [1.861, 3.789, 14.149], [2.945, 7.992, 16.926], [4.586, 0.172, 17.846], [8.483, 4.429, 21.785], [8.485, 3.174, 23.367], [3.407, 1.134, 15.67], [10.235, 2.026, 23.792], [3.234, 7.274, 23.79], [4.985, 1.703, 21.977], [10.235, 7.277, 23.792], [8.405, 5.333, 17.897], [9.243, 2.801, 17.996], [5.356, 7.966, 18.583], [8.483, 9.679, 21.78], [0.658, 9.412, 15.631], [0.132, 3.178, 20.052], [3.379, 9.2, 14.153], [4.784, 2.707, 18.011], [8.484, 6.954, 21.976], [3.255, 0.457, 20.128], [8.238, 7.733, 18.895], [5.446, 1.515, 16.406], [10.408, 5.429, 16.235], [6.394, 5.775, 16.316], [9.198, 1.46, 16.615], [6.734, 0.588, 22.267], [9.021, 7.584, 16.189], [0.283, 8.317, 18.886], [10.234, 9.717, 23.733], [1.486, 8.424, 23.364], [4.984, 9.676, 21.783], [1.486, 1.706, 21.977], [8.7, 3.907, 19.518], [7.301, 0.288, 13.467], [4.986, 4.427, 21.782], [6.736, 2.024, 23.793], [6.735, 9.715, 23.739], [4.985, 8.422, 23.366], [5.633, 0.332, 14.689], [8.484, 1.705, 21.976], [3.234, 0.588, 22.268], [3.399, 6.843, 18.506], [1.484, 6.954, 21.975], [4.897, 9.641, 19.575], [10.234, 5.84, 22.268], [4.986, 3.173, 23.366], [6.717, 5.566, 20.12], [3.168, 3.132, 19.994], [1.586, 5.711, 18.082], [5.31, 1.376, 12.475], [10.261, 0.185, 20.186], [10.218, 5.614, 19.894], [1.642, 1.096, 13.7], [2.911, 8.115, 11.847], [1.531, 4.286, 19.666], [8.935, 10.394, 17.739], [4.86, 5.423, 18.38], [3.68, 0.772, 13.667], [5.357, 8.241, 12.725], [8.424, 5.764, 15.425], [3.447, 5.171, 15.915], [9.467, 6.542, 13.744], [2.964, 4.724, 12.323], [3.121, 8.42, 19.737], [7.37, 2.547, 12.829], [5.086, 5.078, 15.026], [8.606, 9.64, 19.48], [2.454, 9.705, 16.204], [6.917, 3.03, 19.741], [7.329, 1.786, 16.319], [9.668, 8.717, 14.548]]}, "structure_after_r2SCAN": {"cell_angstrom": [10.5, 10.5, 29.0], "elements": "O O Si O O O O O O Si Si Si Si O O Si O Si O O O Si Si O O Si O O Si O O O O Si O Si Si O O Si O O O O O O O O Si O O O Si O O O O Si Si Si Si O Si Si O O O O O Si O O Hf O O Hf O Hf Hf O O O Hf Hf O O Hf O Hf O Hf O O O Hf O Hf O O O O O Hf O O O O O O O O O O O O O O O O Hf O O Hf Hf O O O Hf O O Hf Hf O O O Hf O O Hf Hf O Hf Hf Hf O O O O O O O O Nb O O Zr O Zr O O Zr O O Nb Zr Zr O O Zr", "tags": "1100100101001000111011101110101010011110011010010110010101100001001110102121212121212111222222121111122122221112111121111112112222112222122121221111111111111111111111111", "positions_angstrom": [[8.784, 3.962, 14.284], [4.343, 8.751, 9.771], [0.344, 5.976, 6.133], [9.718, 9.804, 5.321], [3.843, 2.015, 9.522], [4.152, 6.838, 7.82], [7.251, 0.693, 5.206], [8.705, 4.494, 11.535], [0.529, 8.757, 7.44], [8.635, 0.286, 10.237], [0.458, 9.596, 8.812], [3.5, 6.407, 6.393], [6.967, 7.431, 12.795], [6.832, 5.11, 6.683], [0.654, 3.058, 7.864], [5.507, 4.121, 6.551], [7.14, 10.497, 9.623], [0.21, 6.761, 12.229], [8.034, 5.557, 9.131], [6.113, 8.684, 7.825], [1.344, 2.2, 10.332], [4.707, 3.41, 9.577], [8.508, 5.871, 10.659], [4.323, 5.068, 5.936], [0.523, 8.293, 12.64], [2.985, 9.084, 10.579], [2.049, 3.01, 17.577], [5.189, 3.599, 8.059], [0.278, 2.036, 9.128], [5.562, 2.706, 5.679], [7.42, 6.867, 11.338], [8.28, 10.356, 7.409], [6.013, 3.17, 10.538], [6.818, 10.139, 8.092], [4.544, 0.043, 5.289], [1.0, 2.332, 13.82], [2.828, 1.697, 10.722], [3.953, 6.255, 13.457], [9.619, 9.569, 9.73], [5.759, 1.071, 5.843], [3.595, 9.379, 7.44], [3.06, 0.116, 11.206], [6.88, 6.155, 13.797], [9.48, 6.137, 7.062], [10.295, 2.618, 12.74], [8.721, 3.647, 7.413], [3.735, 7.748, 5.431], [1.673, 9.0, 9.693], [0.486, 8.895, 5.806], [9.288, 1.763, 9.762], [9.941, 6.614, 10.785], [1.92, 6.02, 6.61], [4.563, 8.34, 8.244], [7.851, 8.639, 13.475], [1.916, 9.595, 5.361], [3.79, 4.533, 10.343], [0.292, 7.362, 5.236], [3.998, 7.824, 13.01], [6.018, 2.823, 12.118], [8.717, 0.44, 5.937], [3.476, 9.358, 5.811], [0.119, 4.393, 5.654], [10.071, 3.192, 6.648], [8.904, 3.466, 12.768], [9.642, 1.796, 5.936], [0.574, 0.648, 8.436], [1.445, 5.708, 12.131], [3.235, 2.5, 12.057], [5.22, 4.065, 12.884], [8.234, 5.179, 7.55], [8.411, 0.24, 11.801], [5.866, 0.78, 7.439], [7.025, 5.608, 21.948], [3.273, 5.462, 19.895], [5.276, 6.721, 21.657], [1.754, 4.198, 15.976], [7.024, 4.235, 23.42], [5.447, 3.704, 19.427], [1.778, 2.944, 23.048], [2.071, 0.014, 17.638], [3.527, 4.235, 23.419], [7.02, 10.182, 19.672], [8.776, 8.194, 23.044], [3.37, 1.544, 18.156], [1.779, 9.45, 21.462], [9.378, 0.037, 14.445], [6.991, 6.292, 18.092], [5.695, 3.199, 15.219], [3.525, 5.608, 21.946], [3.526, 9.485, 23.42], [10.526, 0.361, 21.944], [10.526, 4.238, 23.421], [3.526, 1.794, 23.475], [7.026, 7.044, 23.473], [1.736, 9.477, 19.366], [1.778, 4.199, 21.464], [10.308, 6.505, 17.79], [0.517, 2.398, 15.393], [1.987, 3.687, 13.922], [3.351, 7.723, 16.61], [4.832, -0.082, 17.492], [8.774, 4.199, 21.466], [8.776, 2.944, 23.048], [3.659, 1.128, 15.483], [10.526, 1.796, 23.472], [3.525, 7.044, 23.471], [5.276, 1.473, 21.658], [10.526, 7.047, 23.472], [8.681, 5.166, 17.598], [9.163, 2.586, 17.667], [5.639, 7.757, 18.348], [8.774, 9.449, 21.46], [1.049, 9.012, 15.476], [0.321, 3.002, 19.659], [3.531, 9.092, 13.957], [5.115, 2.438, 17.766], [8.776, 6.724, 21.657], [3.544, 0.269, 19.799], [8.529, 7.539, 18.662], [5.688, 1.31, 16.106], [10.679, 5.344, 15.976], [6.644, 5.686, 16.096], [9.411, 1.294, 16.285], [7.026, 0.358, 21.948], [9.257, 7.454, 16.004], [0.557, 8.171, 18.563], [10.525, 9.487, 23.414], [1.777, 8.194, 23.044], [5.276, 9.446, 21.463], [1.778, 1.476, 21.657], [8.874, 3.747, 19.245], [7.554, 0.256, 13.584], [5.277, 4.197, 21.462], [7.027, 1.794, 23.474], [7.027, 9.485, 23.419], [5.277, 8.192, 23.047], [5.715, 0.014, 14.504], [8.776, 1.475, 21.657], [3.526, 0.358, 21.948], [3.712, 6.627, 18.245], [1.776, 6.724, 21.656], [5.174, 9.455, 19.268], [10.525, 5.61, 21.948], [5.277, 2.943, 23.046], [7.07, 5.294, 19.805], [3.409, 2.919, 19.675], [1.868, 5.515, 17.809], [5.48, 1.334, 12.443], [10.546, 0.004, 19.863], [10.519, 5.448, 19.625], [1.798, 0.973, 13.551], [3.029, 7.976, 11.729], [1.765, 4.089, 19.36], [9.117, 10.231, 17.404], [5.166, 5.204, 18.117], [3.832, 0.672, 13.477], [5.52, 8.143, 12.583], [8.649, 5.689, 15.204], [3.692, 4.93, 15.676], [9.679, 6.468, 13.512], [3.104, 4.649, 12.248], [3.394, 8.23, 19.422], [7.547, 2.537, 12.674], [5.35, 4.928, 14.833], [8.893, 9.461, 19.171], [2.822, 9.455, 15.996], [7.155, 2.777, 19.554], [7.59, 1.389, 15.489], [9.987, 8.591, 14.361]]}, "run_times": ["melt and quench of 2 cells with the learned potential PET-MAD, 64 runs (169 atoms): 2,537 to 5,374 s each on 4 vCPUs (AMD EPYC, Intel Xeon).", "r²SCAN relaxation, 128 runs (169 atoms): 93 to 1,081 s each on 16 vCPUs (AMD EPYC, Intel Xeon).", "HSE06 single point, 4 runs (169 atoms): 486 to 819 s each on 16 vCPUs (AMD EPYC, Intel Xeon)."]}